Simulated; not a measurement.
{"formula": "Mn2CrO6", "space_group": "P-31m", "property": "band gap", "method": {"name": "HSE06, without phonons or spin–orbit coupling", "program": "dft", "known_error": "In our tests on 44 magnetic insulators of 3d metals, HSE06 missed the measured gap, mostly an edge of absorption, by 0.7 eV on average, and was usually too wide."}, "notes": ["The least direct gap is taken within one spin.", "HSE06 can hold up moments and open a false gap in a compound that is really a metal, as many with one d electron or a mixed valence are.", "The remaining notes are on the crystal's structure and ground state.", "r²SCAN+U can choose the wrong magnetic order, or give one to a crystal that really has none."], "caution": "Some of these results are doubtful; see the notes after them.", "values": {"band_gap_eV": 0.77, "gap_type": "indirect", "valence_top_at": "M", "conduction_bottom_at": "Γ", "least_direct_gap_eV": 0.86, "least_direct_gap_at": "M", "sizes_of_the_largest_moments_within_atomic_spheres_μB": {"Mn": 2.59, "Cr": 1.8}}, "structure": {"cell": {"a": 4.772, "c": 4.212}, "sites": [["Mn", "2c", "1/3", "2/3", 0], ["Cr", "1b", 0, 0, 0.5], ["O", "6k", 0.3379, 0, 0.2424]], "relaxed_in": "r²SCAN+U (U = 1.7 eV on Mn and 1 eV on Cr)", "starting_structure": "a calculated one from the Open Quantum Materials Database"}, "ground_state": {"method": "r²SCAN+U", "program": "dft", "energy_above_hull_meV_per_atom": 63, "band_gap_eV": 0.0, "magnetic_order": "ferrimagnetic", "kind_of_order_is_decided_in_this_method": false}, "notes_on_the_results": {"notes": ["Those differ slightly, which adds to the error of any difference between the runs, and can by itself fail a check.", "Both edges belong to the majority spin.", "The structure was relaxed as a metal's, since r²SCAN+U leaves it no gap.", "The remaining notes are on the crystal's structure and ground state.", "The magnetic order is undecided, since the lowest states are too close to rank with confidence.", "The Cr ions lie on a symmetry axis and, by a rough count from the net moment, may have their d level partly filled, and no run started from a Jahn–Teller distortion that alternates from ion to ion. So r²SCAN+U could have missed a gap that needs such a distortion, or an order of the orbitals or charges.", "The crystal comes out as a metal with its U, which suits insulators: a U favours moments, and an order of charges or orbitals that would open a gap can be missed."]}, "run_times": {"this_property": ["HSE06 single point with band energies, 2 runs (9 atoms, 252 k-points, spin-polarised): 3.3 min (bands at 6 k-points) and 4.6 min (bands at 11 k-points) on 16 vCPUs (AMD EPYC).", "PBEsol+U single point, 6 runs (9 atoms, 36 k-points, spin-polarised): 6 to 9 s each on 4 vCPUs (AMD EPYC), summing to 45 s.", "PBEsol+U search for the lowest filling of the orbitals (9 atoms, 36 k-points, spin-polarised, light settings): 5 s on 4 vCPUs (AMD EPYC).", "HSE06 single point with band energies (9 atoms, 252 k-points, bands at 11 k-points, spin-polarised): 70 s on 16 vCPUs (AMD EPYC).", "Together these used 2.5 vCPU-hours."]}}